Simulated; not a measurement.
{"formula": "LiZr2(AsO4)3", "space_group": "R-3c", "property": "surface energy and band edges", "of": {"face": "(1 1 -2 6)", "terminations": ["O (out of 4 O), with 2 O at 0.24 Å, O (out of As2O) at 0.41 Å, 2 Zr at 0.52 Å, O at 0.63 Å, As at 0.71 Å, 2 O at 0.81 Å, half a plane of Li at 0.97 Å, 2 As (out of As2O) at 1.56 Å, 3 O (out of 4 O) at 1.89 Å and O at 2.11 Å beneath it as cut", "O (out of 4 O), with 2 O at 0.24 Å, O (out of As2O) at 0.41 Å, 2 Zr at 0.52 Å, O at 0.63 Å, As at 0.71 Å, 2 O at 0.81 Å, half a plane of Li at 0.97 Å, 2 As (out of As2O) at 1.57 Å, 3 O (out of 4 O) at 1.90 Å and O at 2.11 Å beneath it as cut"]}, "method": {"name": "r²SCAN on a slab", "program": "dft"}, "notes": ["The cut isn't flat, but goes round some atoms.", "The cut breaks 6.4 Zr–O (2.12 Å) and 5.3 Li–O (2.33 Å) bonds per nm², for the two new faces together.", "The slab's two sides differ, so its energy and stress are their means, and any pair of numbers is in the order of the terminations.", "The slab is bare and stoichiometric. A learned potential (PET-OMat) chose its cut and starting positions, from which r²SCAN relaxed it, with its middle held.", "The remaining notes are on the crystal's structure and ground state.", "A real form can lie above another if it is made at high pressure or temperature. DFT can also misrank two forms, as r²SCAN puts rutile above anatase, and hcp Co above bcc.", "The gap in r²SCAN is typically 20 to 30% too narrow, by our tests."], "caution": "Some of these results are doubtful; see the notes after them.", "structure": {"cell": {"a": 9.205, "c": 22.167}, "sites": [["Li", "6b", 0, 0, 0], ["Zr", "12c", 0, 0, 0.1404], ["As", "18e", 0.2947, 0, 0.25], ["O", "36f", 0.0038, 0.1902, 0.3113], ["O", "36f", 0.0186, 0.1809, 0.9229]], "relaxed_in": "r²SCAN", "starting_structure": "a calculated one from the Materials Project", "slab": {"atoms": 144, "thickness_A": 11.5, "surface_cell": {"a": 12.95, "b": 15.88, "gamma": 66.2}}}, "values": {"mean_surface_energy_J_per_m2": null, "ionisation_energy_eV": null, "electron_affinity_eV": null}, "ground_state": {"method": "r²SCAN", "program": "dft", "energy_above_hull_meV_per_atom": 16, "magnetic_order": "none"}, "notes_on_the_results": {"notes": ["More than 3.5 Å below the face, neighbouring atoms move 1.2 Å against each other as the slab relaxes, so it may no longer be a piece of this crystal. So its figures are unreliable, and none is given as a value.", "The remaining notes are on the crystal's structure and ground state.", "The crystal lies 16 meV per atom above another structure of this formula, one from the Materials Project in space group P2_1/c."], "on_the_method": {"known_error": "None applies, since it gives no value."}}, "run_times": {"this_property": ["The learned potential PET-OMat, first guess at the structure, which DFT may not use (36 atoms): 13 s on 4 vCPUs (Intel Xeon).", "The learned potential PET-OMat, screening and relaxations of candidate slabs, 6 runs: from 10 s (at most 128 atoms) to 14 min (at most 200 atoms, 6 faces) on 16 vCPUs, summing to 40 min.", "r²SCAN relaxation in a fixed cell, 5 runs (4 k-points, cell with vacuum): from 30 s (72 atoms, 7 steps) to 5.6 min (180 atoms, 11 steps) on 16 vCPUs, summing to 11 min.", "r²SCAN single point, 12 runs: from 11 s (72 atoms, 4 k-points, cell with vacuum) to 2.5 min (216 atoms, 4 k-points, cell with vacuum) on 16 vCPUs, summing to 12 min.", "r²SCAN single point, 3 runs (36 atoms, 36 k-points): 27 to 41 s each on 4 vCPUs (AMD EPYC), summing to 95 s.", "r²SCAN single point with band energies, 2 runs (bands at 12 k-points, cell with vacuum): 2.0 min (108 atoms, 9 k-points) and 3.0 min (180 atoms, 6 k-points) on 16 vCPUs (AMD EPYC).", "r²SCAN single point with band energies, 2 runs (36 atoms, bands at 1 k-point): 14 s (2×2×2 k-mesh) and 14 s (16 k-points) on 4 vCPUs (AMD EPYC).", "HSE06 single point, 3 runs: from 15 s (36 atoms, 2×2×2 k-mesh) to 2.0 min (108 atoms, 2 k-points, cell with vacuum) on 16 vCPUs (AMD EPYC), summing to 3.9 min.", "Together these used 19 vCPU-hours.", "These runs were for 4 cuts of its faces together."]}}